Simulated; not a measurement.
{"formula": "Ba2CaF6", "space_group": "Immm", "property": "point defect", "of": {"defect": "Ca on Ba's site"}, "method": {"name": "HSE06 supercell at one k-point, with the atoms held where r²SCAN left them after a search in PBEsol, and corrected for its size", "program": "VASP 6.6.1, with our DFT code for the band gap and the permittivities, and pydefect 0.10.1 for the correction"}, "notes": ["Charges from +2 to −2 were calculated, in a supercell of 72 atoms whose images lie 10.3 Å apart. There, at one mean-value k-point, away from Γ, VASP relaxed 19 defect structures with PBEsol, and then, with r²SCAN, the best at each charge that the defect held. A relaxation stops, often at its first step in the second functional, once it is predicted to gain under 4 meV more in the first or 8 meV in the second, and that gain is counted. One that runs out of steps may have up to 50 meV left. The size correction (after Kumagai and Oba) uses a static permittivity of 7.6 to 11.1 by axis.", "An electron that might trap itself beside it wasn't sought.", "The remaining notes are on the crystal's structure and ground state.", "The gap of a halide in r²SCAN is typically 25 to 35% too narrow, by our tests."], "caution": "Some of these results are doubtful; see the notes after them.", "structure": {"cell": {"a": 4.219, "b": 5.993, "c": 12.493}, "sites": [["Ba", "4i", 0, 0, 0.3368], ["Ca", "2a", 0, 0, 0], ["F", "4h", 0, 0.278, 0.5], ["F", "8l", 0, 0.2347, 0.1536]], "relaxed_in": "r²SCAN", "starting_structure": "a calculated one from the Alexandria database"}, "values": {"stable_charges": null, "transition_levels": null}, "ground_state": {"method": "r²SCAN", "program": "our DFT code", "energy_above_hull_meV_per_atom": 43, "magnetic_order": "none"}, "notes_on_the_results": {"notes": ["VASP then ran HSE06 on five of the defect's structures and on the perfect cell, with the atoms held. Those are the states that were stable in r²SCAN or might become so, and the hybrid hasn't tested any other charge. The valence-band top is the perfect cell's highest level, moved by r²SCAN's step from its k-point to the true top, and the gap of 8.7 eV is HSE06's by our DFT code.", "Its levels in HSE06 aren't settled, since not every run finished soundly.", "Counting from the valence-band top, the study from r²SCAN's energies, in the same gap, has (+2/+1) at 0.04 eV; (+1/0) at 1.05 eV; (0/−1) at 8.36 eV; (−1/−2) at 8.62 eV. Not all of that study's levels are settled.", "These further numbers aren't settled. By HSE06's own states, at +1, 0, −1 and −2, (+1/0) lies 0.97 eV above the valence-band top, (0/−1) lies 0.13 eV below the conduction-band bottom and (−1/−2) lies 0.02 eV below the conduction-band bottom."], "on_the_method": {"known_error": "This sort of defect wasn't checked systematically, but donors' levels deeper than 0.1 eV were 0.3 eV from measured ones on average, and anion vacancies' 0.5 eV."}}, "run_times": {"this_property": ["Our DFT code, r²SCAN single point (9 atoms, 64 k-points): 6 s on 4 vCPUs (Intel Xeon).", "Our DFT code, HSE06 single point with band energies (9 atoms, 48 k-points, bands at 5 k-points): 29 s on 16 vCPUs (AMD EPYC).", "Our DFT code, r²SCAN single point with band energies (9 atoms, 135 k-points, bands at 4 k-points): 9 s on 4 vCPUs (Intel Xeon).", "Our DFT code, r²SCAN DFPT Γ-point phonons, permittivity and Born charges with their ground state (9 atoms, 64 k-points, further k-points of its own for the field's response): 17 s on 16 vCPUs (AMD EPYC).", "pydefect, finite-size charge corrections, 21 runs: 2 to 4 s each on 4 vCPUs, summing to 48 s.", "Its runs, timed or not, include those on the perfect crystal, and the semilocal search for the defect's structures."]}}